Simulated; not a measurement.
{"formula": "SrY2O4", "space_group": "Fd-3m", "property": "point defect", "of": {"defect": "O vacancy"}, "method": {"name": "r²SCAN supercell at one k-point, searched from several starting structures in PBEsol, corrected for its size, and set against HSE06's band edges", "program": "VASP 6.6.1, with our DFT code for the band edges and the permittivity, and pydefect 0.10.1 for the correction", "known_error": "Seven anion vacancies' levels were 0.6 eV from measured ones on average; formation energies were 0.5 eV off for Schottky and Frenkel pairs, nearly all in halides, and a like calculation of neutral oxygen vacancies was 0.8 eV off."}, "notes": ["Charges from +2 to 0 were calculated, in a supercell of 56 atoms whose images lie 9.8 Å apart. There, at one mean-value k-point, away from Γ, VASP relaxed five defect structures with PBEsol, and then, with r²SCAN, the best at each charge that the defect held. A relaxation stops, often at its first step in the second functional, once it is predicted to gain under 4 meV more in the first or 8 meV in the second, and that gain is counted. One that runs out of steps may have up to 50 meV left. The size correction (after Kumagai and Oba) uses a static permittivity of 13.0.", "The remaining notes are on the crystal's structure and ground state.", "The gap in r²SCAN is typically 20 to 30% too narrow, by our tests."], "caution": "Some of these results are doubtful; see the notes after them.", "values": {"host_band_gap_eV": 5.28, "stable_charges": [2, 1, 0], "further_charges_may_be_stable": true, "transition_levels": [{"charges": "+2/+1", "above_valence_band_eV": 2.55, "below_conduction_band_eV": 2.73}, {"charges": "+1/0", "above_valence_band_eV": 3.98, "below_conduction_band_eV": 1.29}], "formation_energy_with_fermi_level_at_valence_band_top_eV": {"+2": -5.71, "+1": -3.17, "0": 0.82}, "formation_energy_with_fermi_level_in_mid_gap_eV": -0.53, "growth_for_these_energies": {"favours_the_defect": "most", "chemical_potentials_from_elements_at_0_K_eV": {"O": -5.95}, "in_equilibrium_with": ["the phases into which the crystal would decompose, in its place", "elemental Sr", "solid SrO from the Materials Project"]}, "opposite_growth": {"chemical_potentials_from_elements_at_0_K_eV": {"O": -1.1}, "in_equilibrium_with": ["the phases into which the crystal would decompose, in its place", "O₂ gas at 1000 K and 1 bar"], "adds_to_formation_energy_eV": 4.85}, "unpaired_electrons": {"+2": 0, "+1": 1, "0": 0}, "capture_of_a_carrier": {"charge_before": 2, "captures": "electron", "zero_phonon_line_eV": 2.73, "relaxation_energy_eV": 0.83, "mean_phonon_energy_meV": 47, "huang_rhys_factor": 17.6, "classical_barrier_to_nonradiative_capture_eV": 1.07, "emission_peak_if_radiative_eV": 1.89, "emission_width_at_300_K_eV": 0.55}}, "structure": {"origin_choice": 2, "cell": {"a": 9.78}, "sites": [["Sr", "8a", 0.125, 0.125, 0.125], ["Y", "16d", 0.5, 0.5, 0.5], ["O", "32e", 0.2669, 0.2669, 0.2669]], "relaxed_in": "r²SCAN", "starting_structure": "a calculated one from the Open Quantum Materials Database"}, "ground_state": {"method": "r²SCAN", "program": "our DFT code", "energy_above_hull_meV_per_atom": 26, "magnetic_order": "none"}, "notes_on_the_results": {"notes": ["Aligned by the mean electrostatic potential, HSE06's valence-band top lies 0.72 eV below r²SCAN's, and its conduction-band bottom 0.19 eV above r²SCAN's, whose gap is 4.36 eV with the supercell's settings. Unless it is said below, a deep level stays put while those edges move, so its depth changes by that edge's shift.", "At a charge of +2, its 3 nearest Y (at first 2.29 Å away) move about 0.25 Å outwards, and its nearest Sr (at first 2.40 Å away) moves about 0.2 Å outwards. At a charge of +1, with one unpaired electron and 70% of the atoms' spin on three Y and one Sr, its 3 nearest Y (at first 2.29 Å away) move about 0.15 Å outwards, and its nearest Sr (at first 2.40 Å away) moves about 0.05 Å outwards. At a charge of 0, its 3 nearest Y (at first 2.29 Å away) move about 0.1 Å outwards, and its nearest Sr (at first 2.40 Å away) moves about 0.05 Å outwards.", "These energies put the crystal 16 meV per atom above its competing phases of other formulas, which is within the functional's error, so it is taken as level with them, which narrows the chemical potentials' range or fixes them.", "At a charge of +2 the defect can capture an electron from the conduction-band bottom, which frees 2.73 eV. The atoms then move, by 2.8 amu^½ Å in mass-weighted distance, and give 0.83 eV to phonons, so the emission peaks at 1.89 eV. Of that relaxation, 0.44 eV is the correction for the cell's size, mostly for the ions' polarisation beyond it. The motion and its forces are only those within the cell. By the forces that set off that motion, the phonons' mean energy is 47 meV, and so the Huang–Rhys factor is 18. That makes the band 0.47 eV wide at half its height in the cold, and 0.55 eV at 300 K. The two states' parabolas cross 1.1 eV up, which is the classical barrier to capture without light. Any error in HSE06's gap passes into these energies. Stiff modes rule the phonons' mean energy, so the Huang–Rhys factor is a lower bound. In our tests in GaN, this method's emission peaks were 0.15 to 0.9 eV too low.", "No run was made at a negative charge, since the search stops where PBEsol shows no level of the defect's own for more electrons, so such a state isn't ruled out.", "O₂ is taken as no richer than at 1000 K and 1 bar, and all else is at 0 K. With the Fermi level less than 3.17 eV above the valence-band top its energy is below zero, so it would form until it had pushed the Fermi level back.", "HSE06 often makes so wide a gap too narrow, by a few tenths of an eV or, in the widest, by over 2 eV, so levels may lie further from one edge or both than is given, and one just inside the true gap may be missed. The edges' error also passes into the formation energies of charged states, and of those with a shallow or localised carrier.", "The remaining notes are on the crystal's structure and ground state.", "The crystal lies 26 meV per atom above another structure of this formula, a measured one (COD 2002282) in space group Pnma."]}, "run_times": {"this_property": ["Our DFT code, r²SCAN single point (14 atoms, 4×4×4 k-mesh): 7 s on 4 vCPUs (AMD EPYC).", "Our DFT code, HSE06 single point with band energies (14 atoms, 3×3×3 k-mesh, bands at 1 k-point): 18 s on 16 vCPUs (AMD EPYC).", "Our DFT code, r²SCAN single point with band energies (14 atoms, 5×5×5 k-mesh, bands at 4 k-points): 9 s on 4 vCPUs (AMD EPYC).", "Our DFT code, r²SCAN DFPT Γ-point phonons, permittivity and Born charges with their ground state (14 atoms, 4×4×4 k-mesh, further k-points of its own for the field's response): 29 s on 16 vCPUs (AMD EPYC).", "pydefect, finite-size charge corrections, 7 runs: 2 s each on 4 vCPUs, summing to 14 s.", "Its runs, timed or not, include those on the perfect crystal, and any on an element, but not those behind its hull of competing phases."]}}